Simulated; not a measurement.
{"formula": "ZnCO3", "space_group": "R-3c", "property": "the elastic constants, and the bulk, shear and Young's moduli, in a hybrid", "method": {"name": "small strains in a hybrid, starting from the crystal as relaxed in r²SCANh", "program": "dft", "run_in": "r²SCANh", "as_run": ["The DFT code strained the relaxed crystal in r²SCANh. Its stresses are corrected for a coarse k-mesh by runs of r²SCAN."], "by_quantity": ["bulk modulus: r²SCANh, Hill's mean"], "in_general": "The crystal is strained slightly along each independent direction, in the hybrid that relaxed it and its own magnetic order. Each cell's atoms are relaxed on a coarse k-mesh, and r²SCAN's change of stress on a fine one corrects for that, except in a magnetic or correlated insulator, or where a strain nearly closes r²SCAN's gap. The moduli are Hill's means at 0 K. The DFT code relaxes the crystal and each strained cell's atoms, and gives the stresses. Our own scripts combine them and fit the constants."}, "notes": ["The DFT code strained the relaxed crystal in r²SCANh. Its stresses are corrected for a coarse k-mesh by runs of r²SCAN."], "structure": {"cell": {"a": 4.639, "c": 14.943}, "sites": [["Zn", "6b", 0, 0, 0], ["C", "6a", 0, 0, 0.25], ["O", "18e", 0.276, 0, 0.25]], "relaxed_in": "r²SCANh", "starting_structure": "a measured one from the Crystallography Open Database"}, "values": {"bulk_modulus_in_GPa": 139, "shear_modulus_in_GPa": 60, "Young's_modulus_in_GPa": 157}, "notes_on_the_results": {"notes": ["Elastic constants in GPa (atoms relaxed under strains of about 1%, x along a and y in the plane of a and b): C₁₁ = 274, C₁₂ = 120, C₁₃ = 85.2, C₃₃ = 169, C₄₄ = 46.7, C₁₄ = 9.4.", "A polycrystal, by Hill's mean: bulk modulus 139 GPa, shear modulus 60.0 GPa, Young's modulus 157 GPa, Poisson's ratio 0.31.", "Held at the hybrid's lattice and not its own, and with its atoms relaxed, r²SCAN gives a bulk modulus of 140 GPa and a shear modulus of 59.5 GPa."]}, "run_times": {"this_calculation": ["r²SCAN relaxation in a fixed cell for the elastic constants (10 atoms, 200 k-points, 3 steps): 5 s on 4 vCPUs (AMD EPYC).", "r²SCAN relaxation in a fixed cell for the elastic constants, 4 runs (10 atoms, 200 k-points): from 5 s (5 steps) to 31 s (4 steps) on 16 vCPUs (AMD EPYC), summing to 46 s.", "r²SCANh relaxation in a fixed cell for the elastic constants, 4 runs (10 atoms, 50 k-points): from 4 s (1 step) to 9 s (2 steps) on 16 vCPUs, summing to 30 s.", "r²SCAN single point for the elastic constants, 8 runs (10 atoms): from 3 s (50 k-points) to 4 s (200 k-points) on 4 vCPUs (AMD EPYC), summing to 28 s.", "Together these used 22 vCPU-minutes."]}}